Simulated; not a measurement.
{"formula": "Tl2SnBr6", "space_group": "I4/m", "property": "spin–orbit splittings at the band edges", "method": {"name": "r²SCAN with spin–orbit coupling", "program": "dft", "known_error": "In our tests on 11 semiconductors with no atom heavier than tellurium, r²SCAN's split-off energies were typically 5% under the measured ones (in Carrier and Wei, arXiv:cond-mat/0403409), while its gaps are usually too narrow, and its spin splittings have had only one test against measurement (Sakano et al., arXiv:1205.3005)."}, "notes": ["The bands, and so the gap, were made self-consistent with spin–orbit coupling, with no atom moved.", "The crystal has an inversion, which with time reversal keeps every level twofold, so no band's spins are split.", "Coordinates of k are in the reciprocal axes of the conventional cell.", "The remaining notes are on the crystal's structure and ground state.", "Without spin–orbit coupling, the gap in r²SCAN+rVV10 of a halide of Tl or Pb is typically about 10% too narrow."], "structure": {"cell": {"a": 7.205, "c": 10.85}, "sites": [["Tl", "4d", 0, 0.5, 0.25], ["Sn", "2a", 0, 0, 0], ["Br", "4e", 0, 0, 0.2425], ["Br", "8h", 0.2084, 0.2958, 0]], "relaxed_in": "r²SCAN+rVV10", "starting_structure": "a calculated one, made by putting other elements into a structure from the Materials Project or the Crystallography Open Database and relaxing it with the learned potential PET-OMat"}, "values": {"r²SCAN_gap_without_the_coupling_eV": 1.69, "r²SCAN_gap_with_the_coupling_eV": 1.67, "valence_top_at": "near k = (0, 0, 0.5)", "conduction_bottom_at": "Γ", "valence_spin_splitting_meV": 0, "valence_spin_splitting_coefficient_α_eV_Å": 0, "conduction_spin_splitting_meV": 0, "conduction_spin_splitting_coefficient_α_eV_Å": 0}, "ground_state": {"method": "r²SCAN+rVV10", "program": "dft", "energy_above_hull_meV_per_atom": 0, "magnetic_order": "none"}, "notes_on_the_results": {"notes": ["Without the coupling, neither edge is a threefold level that lies clear of the other bands, so no split-off energy is given."]}, "run_times": {"this_property": ["r²SCAN single point, 2 runs (9 atoms): 8 s (4×4×4 k-mesh) and 9 s (5×5×5 k-mesh) on 4 vCPUs (Intel Xeon).", "r²SCAN single point with band energies, 2 runs (9 atoms, 4×4×4 k-mesh): 7 s (bands at 8 k-points) and 16 s (bands at 54 k-points) on 4 vCPUs (Intel Xeon).", "r²SCAN+SOC single point with band energies (9 atoms, 4×4×4 k-mesh, with a search for the band edges over many further k-points): 8 s on 16 vCPUs (Intel Xeon).", "Together these used 4.8 vCPU-minutes."]}}